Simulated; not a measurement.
{"formula": "Sc6HfIn", "space_group": "P4/mmm", "property": "electric field gradients and quadrupole couplings", "method": {"name": "r²SCAN", "program": "dft", "known_error": "In our tests on 74 crystals, 83 quadrupole couplings of various elements lay typically 10% from the measured ones, and within 25% four times in five, though small ones can be far off."}, "notes": ["The gradients are for atoms at rest. Vzz is the tensor's principal value of largest size. A coupling is the size of eQVzz/h, for the isotope's tabulated quadrupole moment Q (Stone, IAEA, INDC(NDS)-0833, 2021). A site's number counts its element's sites in the structure's order.", "Spin–orbit coupling is left out, which can move the gradients at and beside Hf and In. In our tests it moved some heavy elements' by next to nothing, and Bi's in Bi₂Se₃ by over half."], "caution": "Some of these results are doubtful; see the notes after them.", "structure": {"cell": {"a": 4.537, "c": 9.165}, "sites": [["Sc", "1a", 0, 0, 0], ["Sc", "1b", 0, 0, 0.5], ["Sc", "4i", 0, 0.5, 0.2458], ["Hf", "1c", 0.5, 0.5, 0], ["In", "1d", 0.5, 0.5, 0.5]], "relaxed_in": "r²SCAN", "starting_structure": "a calculated one from the Alexandria database"}, "values": {"sites": {"Sc1": {"Vzz_1e21_V_per_m2": 2.36, "asymmetry": 0.0, "isotope": "45Sc", "quadrupole_coupling_size_MHz": 12.6, "highest_NQR_line_MHz": 2.69}, "Sc2": {"Vzz_1e21_V_per_m2": -0.64, "asymmetry": 0.0, "isotope": "45Sc", "quadrupole_coupling_size_MHz": 3.4, "highest_NQR_line_MHz": 0.728}, "Sc3": {"Vzz_1e21_V_per_m2": 0.11, "asymmetry": 0.39, "isotope": "45Sc", "quadrupole_coupling_size_MHz": 0.566, "highest_NQR_line_MHz": 0.119}, "Hf": {"Vzz_1e21_V_per_m2": 0.46, "asymmetry": 0.0, "isotope": "177Hf", "quadrupole_coupling_size_MHz": 37.4, "highest_NQR_line_MHz": 8.02}, "In": {"Vzz_1e21_V_per_m2": 6.54, "asymmetry": 0.0, "Vzz_axis": "along c", "isotope": "115In", "quadrupole_coupling_size_MHz": 122, "highest_NQR_line_MHz": 20.3}}}, "ground_state": {"method": "r²SCAN", "program": "dft", "energy_above_hull_meV_per_atom": 69, "magnetic_order": "none", "kind_of_order_is_decided_in_this_method": false}, "notes_on_the_results": {"notes": ["By Löwdin's projections, In's p orbital along the axis of Vzz holds 0.96 electrons, and the two across it 1.05 each on average. These counts move charge from anions to cations, so they compare only between sites with like neighbours, and to about 0.03 electron. In our tests an imbalance of under 0.2 electron followed the gradient poorly.", "At Sc1, Sc2, Sc3 and Hf, a coarser mesh of k-points may change the gradient by up to a quarter, or by 0.04 × 10²¹ V/m² where it is small.", "The remaining notes are on the crystal's structure and ground state.", "The magnetic order is undecided, since the lowest states are too close to rank with confidence."]}, "run_times": {"this_property": ["r²SCAN single point with electric field gradients (8 atoms, 2,028 k-points): 18 s on 16 vCPUs (AMD EPYC).", "r²SCAN single point with electric field gradients (8 atoms, 980 k-points): 32 s on 4 vCPUs (AMD EPYC).", "r²SCAN single point (8 atoms, 486 k-points): 28 s on 4 vCPUs (AMD EPYC).", "Together these used 8.8 vCPU-minutes."]}}